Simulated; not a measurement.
{"formula": "CdSe", "space_group": "Pmmn", "property": "spin–orbit splittings at the band edges", "method": {"name": "r²SCAN with spin–orbit coupling", "program": "dft", "known_error": "In our tests on 11 semiconductors with no atom heavier than tellurium, r²SCAN's split-off energies were typically 5% under the measured ones (in Carrier and Wei, arXiv:cond-mat/0403409), while its gaps are usually too narrow, and its spin splittings have had only one test against measurement (Sakano et al., arXiv:1205.3005)."}, "notes": ["The bands, and so the gap, were made self-consistent with spin–orbit coupling, with no atom moved.", "The crystal has an inversion, which with time reversal keeps every level twofold, so no band's spins are split.", "The remaining notes are on the crystal's structure and ground state.", "The gap in r²SCAN+rVV10 is typically 20 to 30% too narrow, by our tests."], "caution": "Some of these results are doubtful; see the notes after them.", "values": {"r²SCAN_gap_without_the_coupling_eV": 1.18, "r²SCAN_gap_with_the_coupling_eV": 1.11, "valence_top_at": "Γ", "conduction_bottom_at": "Γ", "valence_spin_splitting_meV": 0, "valence_spin_splitting_coefficient_α_eV_Å": 0, "conduction_spin_splitting_meV": 0, "conduction_spin_splitting_coefficient_α_eV_Å": 0}, "measured": ["Measured on CdSe (phase not stated): band gap 1.74 eV (direct, approximate).", "Measured on CdSe (hexagonal, P63mc): band gap 1.75 eV."], "structure": {"origin_choice": 2, "cell": {"a": 4.317, "b": 13.454, "c": 6.321}, "sites": [["Cd", "2a", 0.25, 0.25, 0.0788], ["Cd", "4e", 0.25, 0.6062, 0.4354], ["Se", "2b", 0.25, 0.75, 0.1585], ["Se", "4e", 0.25, 0.0912, 0.3241]], "relaxed_in": "r²SCAN+rVV10", "starting_structure": "a calculated one from the Alexandria database"}, "ground_state": {"method": "r²SCAN+rVV10", "program": "dft", "energy_above_hull_meV_per_atom": 94, "magnetic_order": "none"}, "notes_on_the_results": {"notes": ["Without the coupling, the valence edge at Γ has three levels within 280 meV. With it, the second pair of levels there lies 168 meV lower than the first, and the third 355 meV lower. The closest fit to one threefold level has a split-off energy of 184 meV. That doesn't count as a value, since without the coupling another level lies only 13 meV beyond them, and may be among those pairs.", "Without the coupling, the conduction edge isn't a threefold level that lies clear of the other bands, so it gets no split-off energy.", "The remaining notes are on the crystal's structure and ground state.", "The crystal lies 94 meV per atom above another structure of this formula, a measured one (COD 9016056) in space group P6_3mc."]}, "run_times": {"this_property": ["r²SCAN single point, 2 runs (12 atoms): 10 s (24 k-points) and 20 s (96 k-points) on 4 vCPUs (AMD EPYC).", "r²SCAN single point with band energies (12 atoms, 24 k-points, bands at 57 k-points): 12 s on 16 vCPUs (AMD EPYC).", "r²SCAN single point with band energies (12 atoms, 24 k-points, bands at 4 k-points): 11 s on 4 vCPUs (AMD EPYC).", "r²SCAN+SOC single point with band energies (12 atoms, 24 k-points, with a search for the band edges over many further k-points): 23 s on 16 vCPUs (AMD EPYC).", "Together these used 12 vCPU-minutes."]}}